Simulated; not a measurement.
{"formula": "SrTbCuS3", "space_group": "Cmcm", "property": "effective masses", "method": {"name": "r²SCAN without spin–orbit coupling or phonons, as the bare bands' conductivity masses, averaged over each edge's carriers at 300 K", "program": "Our DFT code and BoltzTraP2 26.3.1", "known_error": "We have no test with 4f electrons in the core, and in our tests against HSE06 with spin–orbit coupling, r²SCAN's mean masses were 8% off for the electrons of 12 semiconductors and 13% off for the holes of nine, which were mostly too light."}, "notes": ["A carrier's mass is the harmonic mean over directions.", "The distance to the next band is the least at one k-point, among the states within 0.1 eV of the edge.", "Real 4f levels, which are left out, can lie within the gap, and then take the place of a band edge.", "Coordinates of k are in the reciprocal axes of the conventional cell.", "The remaining notes are on the crystal's structure and ground state.", "Tb is calculated as trivalent, with its 4f electrons held in the core, so their moment and levels are left out. Its PAW file is pslibrary's, regenerated with an added f projector that was set by agreement with VASP.", "r²SCAN puts Cu's and Ag's filled d levels too high, so such a compound's gap is typically 0.6 to 1.1 eV too narrow, and can close."], "values": {"electron_mass_mₑ": 0.63, "electron_masses_by_direction_mₑ": {"along a": 0.38, "along b": 0.93, "along c": 1.0}, "electron_density_of_states_mass_mₑ": 0.7, "effective_density_of_conduction_states_at_300_K_per_cm3": 1.5e+19, "conduction_bottom_at": "zone-boundary point k = (0, 1, 0)", "distance_to_the_next_conduction_band_eV": 0.45, "hole_mass_mₑ": 1.1, "hole_masses_by_direction_mₑ": {"along a": 0.66, "along c": 1.3, "along b": 2.4}, "hole_density_of_states_mass_mₑ": 1.3, "effective_density_of_valence_states_at_300_K_per_cm3": 3.9e+19, "valence_top_at": "Γ", "distance_to_the_next_valence_band_eV": 0.0}, "structure": {"cell": {"a": 3.94, "b": 13.015, "c": 10.248}, "sites": [["Sr", "4c", 0, 0.2515, 0.25], ["Tb", "4a", 0, 0, 0], ["Cu", "4c", 0, 0.5274, 0.25], ["S", "4c", 0, 0.9241, 0.25], ["S", "8f", 0, 0.3635, 0.571]], "relaxed_in": "r²SCAN", "starting_structure": "a calculated one from the Alexandria database"}, "ground_state": {"method": "r²SCAN", "program": "our DFT code", "energy_above_hull_meV_per_atom": 0, "magnetic_order_without_4f_moments": "none"}, "run_times": {"this_property": ["Our DFT code, r²SCAN single point with band energies, 2 runs (12 atoms, 48 k-points): 20 s (bands at 21 k-points) and 36 s (bands at 50 k-points) on 4 vCPUs (Intel Xeon).", "Our DFT code, r²SCAN single point with band energies, 4 runs (12 atoms, 48 k-points): from 11 s (bands at 130 k-points) to 15 s (bands at 320 k-points) on 16 vCPUs (Intel Xeon), summing to 54 s.", "BoltzTraP2, band interpolation and Boltzmann transport (12 atoms, 6 bands, 409 irreducible k-points): 12 s on 4 vCPUs (AMD EPYC).", "Together these used 19 vCPU-minutes."]}}